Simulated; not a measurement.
{"film": "RhAl", "face": "RhAl(110)", "precursor": "RhCp(CO)2", "co_reactants": ["Al(CH3)2Cl", "H2"], "abbreviations": {"CpH": "cyclopentadiene, C5H6", "Cp": "cyclopentadienyl, C5H5"}, "about": "A calculated cycle of thermal atomic layer deposition (ALD), in growth on one face of the film itself, so it says nothing of nucleation on another material. Its values are calculated, and use a measurement only where they say so. The precursor and the process may never have been tried, and volatility wasn't calculated. * marks an adsorbed species, (g) a gas and (s) a solid. Formulas show which atoms are joined, and no multiple bonds.", "caveat": "In rev-vdW-DF2's tests of this slab with Cl, CO and an adatom, a finer k-mesh than the energies' moved an energy of adsorption by up to 0.04 eV (2.3%), a wider cell (where the site was the same) by 0.009 eV (0.5%), and more held layers by 0.06 eV (3.7%), where the percentages are of those energies' mean size.", "series": ["Thermal ALD on RhAl(110) with Al(CH3)2Cl and then H2, in which the metal's precursor changes", "Thermal ALD on RhAl(110) from RhCp(CO)2, in which the co-reactant changes", "Thermal ALD from RhCp(CO)2 and Al(CH3)2Cl and then H2, in which the film or its face changes"], "conditions": "RhCp(CO)2 at 10 Pa for 2 s, then Al(CH3)2Cl at 100 Pa for 10 s, then H2 at 100 Pa for 10 s, each followed by 5 s in vacuum. Single Al(CH3)2Cl units are in equilibrium with larger molecules, which are taken to land as such units with no barrier.", "method": {"slab": "The slab was cut from the crystal at rev-vdW-DF2's lattice (a = 2.990 Å), and is 6.4 Å thick, with its lowest 50% of atoms held and Al and Rh outermost. In rev-vdW-DF2 it had the lowest surface energy of 8 endings of 5 low-index faces that aren't polar, each in its smallest cell, at chemical potentials midway between those of the film's equilibria with its two neighbouring solids.", "dft": "Plane-wave PAW DFT in our DFT code. Each adsorbed fragment and each step was calculated alone on a slab about 11 to 14 Å wide. Learned potentials proposed poses and paths, and rev-vdW-DF2 gave the structures and the adsorbates' harmonic vibrations. r²SCAN+rVV10, optB88-vdW and RPBE are single points on those. optB88-vdW is close kin to rev-vdW-DF2, so their agreement shows little. RPBE has no dispersion, and can leave a molecule unbound on those structures, which acts as a false barrier to its landing, so its kinetics means little for bulky precursors.", "network": "The steps were listed by rule: the loss of each ligand, the scissions of small fragments, chosen transfers of H and of ligands, and the ways to volatile products. A step outside that list may be faster. A metal complex or silane that any of our cycles doses is taken only in the pose in which it lands, even where a step makes it on the face. Some have a form that is lower by 0.2 to about 2 eV, so such a step can be far too slow. A larger ligand breaks down only by the one or two routes that a rough search with the learned potential PET-MAD found easiest, and takes H in one order. That choice matters: for one Ru precursor, adding other cycles' carbon fragments cut the growth 7 to 600 times, and the precursor's own deposition thousands of times. The co-reactant by itself runs on all this cycle's steps, which depend on the precursor's ligands, so its own deposit, and whether growth counts as self-limited, can differ greatly between cycles on one face.", "rates": "Harmonic transition-state theory, on the adsorbates' own modes less a saddle's lowest, with those under 50 cm⁻¹ raised to that, and ideal gases with their full entropy. There's no tunnelling, and equivalent paths count once. Diffusion and a molecule's landing in its adsorbed state are assumed to have no barrier. An atom joins or leaves a solid, with no barrier, as a bare adatom. On a flat face a lone one usually lies well above the solid, so the last ligand may leave more easily at a real step or island. A metal atom can also do so with one of the face's O, as at a kink, and in a further run with one halogen. Either can give etching, which may or may not be real. Where DFT's layers of a compound film's own elements, or of Al or Zn, gather into islands, atoms also pass straight between those and the solids, which can speed etching as well as growth, though a step's values are a lone adatom's. Other atoms first have to leave theirs.", "simulation": "Our own mean-field rate equations, with 15 sites a nm² and nothing fitted to measurements, ran from the clean face for up to 100 cycles. Residues can go on building up for thousands, so even a growth that isn't marked as still changing may later fall, or stop. By-products never return, one with a metal, Si or B but no C or H leaves no faster than its vapour pressure in that functional allows (where it isn't also a reactant, and the calculated solids and 100 Pa of O2 can make it up; RPBE's is often many powers of ten above the others', and can give false etching), and the face keeps its structure. In a cycle, residues stay on top and block the face, and a solid that their chemical potentials favour is only noted. The precursor was also run by itself, on the steps that all its cycles on this face share, and once more with its metal's carbides, nitrides, oxides and phosphides free to grow and one atomic layer of the film within reach. Any carbon of its own can also become graphite, with no barrier, in a third such run, and in no other. In those three its own O, and its N except on a nitride, are crowded as its other fragments are. No other solid has a surface of its own, so the model can miss the growth of an oxide that ends a real window. The cycles ended sooner only where they repeated exactly, or were very slow to integrate. Any others are marked as still changing if their deposit varied by over 5% plus 0.005 atoms a nm² in the last 30, unless they swing. A swing's mean can depend on the time steps. The metal and each calculated compound of the film's two elements can grow, with no barrier to nucleation or to mixing, though a bare metal atom reaches a compound only through its pure solid, and one atomic layer of the earlier film can react in each cycle, or in the whole of a reactant's run by itself. Many windows rest on that depth. Bare foreign adatoms that are under 1e-20 a site name no solid, unless the face also holds islands of them, or bare carbon chains. A gas whose solids weren't calculated is assumed to have another halide's vapour pressure: RhCl3 takes RhI3's. In rev-vdW-DF2 at 300 °C, 37 pairs of one metal's like chlorides, bromides and iodides, of which at least one was under 100 Pa, differed by a mean 0.8 powers of ten (6% of the free energy of vaporisation), and Mo's and Rh's fluorides by up to 4.", "crowding": "A fragment's binding weakens as in DFT's layers of it, or of one with the same two or more atoms other than H, and steeply beyond the densest, which a small cell can make too sharp for a large ligand. Any other, and NH3, is raised by the layer's spreading pressure times its van der Waals footprint, and if it's volatile by at most its binding. Any attraction in DFT's layers is left out, unless single atoms gather into islands. A gas with a calculated vapour pressure counts as volatile above 1e-4 Pa, a sharp switch that can itself start or stop the growth. Only this cycle's own layers lend their curves, so another cycle on this face may crowd the same fragment differently. A molecule that may lie on top of the layer takes almost no room, so one that evaporates slowly can pile up past a layer. A metal complex's saddle is raised as its reactants are, and any other by the mean of its two sides. There are no hydrogen bonds between unlike species, so NH3 and H2O are hindered too much. In 5678 of our rev-vdW-DF2 calculations of a fragment or a saddle in a layer of another, made after this rule was chosen, the mean rise was 0.52 eV, and 0.80 eV by this rule, whose mean error was 0.50 eV (77% of the rises' mean size). 40% of those layers were of O, CO, Cl or F, and 75% on pure metals. A full layer can jam, since a step's products need their whole size in it, which can give a false lack of growth. Growth can be very sensitive to those sizes: making one residue 7% smaller cut one cycle's a hundredfold, and giving fragments that differ only in H their own sizes, in place of one, moved some onsets by over 200 K, in several functionals alike. The model also assumes that H crowds only H, that bare metal atoms crowd only each other, that a co-reactant's own O, N, halogen, Si, B, Al or Zn species crowd only each other (but for O beside a halide or oxide precursor), and that all the rest crowd each other. In DFT's layers those groups do crowd each other. The assumption stands in for a real layer's defects and for reactions on top of it, so the groups' amounts can add up to more than a real face holds. One further run has a single group. Where a layer was calculated in two cells, and its lone fragment binds more strongly in the wider one than in the narrower, that gain is left out, as is any smaller repulsion."}, "checks_against_measurements": ["This model missed our pass mark against published processes (70% of each outcome right, and temperatures within 50 K, better than guessing their median and 75% in order). So did an earlier version, whose cases guided its changes. It ran at its own doses, on flat faces, and is fitted to no case, but wasn't built blind to any. Growth counted, self-limited or not, at any temperature that the paper tried, unless one foreign solid stayed favoured. The figures are rev-vdW-DF2's. Its new cases are too few for a pass. Of 6 processes that grew the metal, it grew it in 3, but all of those are just old cases with one more dose. In 6 that grew an oxide or a nitride, it grew no metal, but nothing else either. For 7 precursors, its temperatures of decomposition were a mean 219 K from the published ones (42% of the absolute temperature; +162 K with its sign), or 120 K (23%; +40 K) if their carbon can become graphite, against 85 K for guessing their median. Many of the published ones are only upper bounds, and one is disputed. On the old cases, which are no test of the changes, it grew the metal in 19 of the 24 that did (RPBE in 4, and rev-vdW-DF2 in 2 if every adsorbate crowds every other), and wrongly in 3 of the 11 that didn't. It was off by 78 K (16%; +58 K) in 18 lowest reported temperatures of growth, against 47 K for guessing, and by 267 K (50%; +255 K) in 8 of decomposition, or 126 K (24%; +37 K) with graphite, against 86 K. Temperatures outside 50 to 650 °C count as those ends, and without graphite 9 of the 15 precursors didn't decompose below 650 °C. Most of the processes that grew the metal burn the ligands of Ru, Rh or Ir, and none confirms the model's growth from a chloride, or of a silicide or an aluminide.", "Against the tabulated enthalpies of 26 whole reactions of 12 precursors (halides, carbonyls and RuO₄), for each molecule of precursor, the mean absolute error was 1.57 eV (47% of the mean size) in rev-vdW-DF2, 1.59 (47%) in r²SCAN+rVV10, 1.94 (57%) in optB88-vdW and 1.76 (52%) in RPBE. Every one was too far uphill in every method, so the methods' spread doesn't show this error. VASP repeated three of them in all but RPBE, and was a further 0.05 to 0.36 eV uphill (2% to 13% of the error). In rev-vdW-DF2, 93 differences between them of over 0.3 eV (5.1 on average) were 15% off, and 95% had the right sign. So rev-vdW-DF2 missed our pass mark (0.5 eV and 15%). For 3 that burn two precursors' ligands, the mean absolute error was 5.53 eV (8.9% of the mean size) in rev-vdW-DF2, 4.46 (7.1%) in r²SCAN+rVV10, 5.67 (9.1%) in optB88-vdW and 4.88 (7.8%) in RPBE. So rev-vdW-DF2 missed our pass mark (the same).", "Against 15 barriers of small molecules on Ru, Rh, Ir and NiAl, derived from measurements (three are those of functionals that match molecular beams, one of them RPBE), the mean absolute error was 0.41 eV (46% of the mean size) in rev-vdW-DF2, 0.50 (55%) in r²SCAN+rVV10, 0.35 (39%) in optB88-vdW and 0.16 (18%) in RPBE. On average rev-vdW-DF2 put the 7 from the gas 0.56 eV (77%) too low, the 5 splittings on the surface 0.29 eV (31%) too low and the 3 recombinations 0.28 eV (22%) too high. In rev-vdW-DF2, 29 differences between them of over 0.2 eV (0.87 on average) were 58% off, and 86% had the right sign. So rev-vdW-DF2 missed our pass mark (0.2 eV and 25%, with differences under 50% off and 85% right in sign). RPBE met it. Trends between faces are barely tested. No measured case had a halogen, a precursor or a large ligand, or was on Mo or a silicide.", "Against 9 binding energies of H, O and small molecules on Ru, Rh and Ir, derived from measurements, the mean absolute error was 0.33 eV (29% of the mean size) in rev-vdW-DF2, 0.49 (43%) in r²SCAN+rVV10, 0.33 (29%) in optB88-vdW and 0.29 (25%) in RPBE. In rev-vdW-DF2, all of them were too strong. RPBE's error is mostly that of NH₃ and two alkanes, which it binds too weakly or not at all. In rev-vdW-DF2, 7 differences between them of over 0.2 eV (0.61 on average) were 25% off, and 100% had the right sign. So rev-vdW-DF2 missed our pass mark (0.2 eV and 25%, with differences under 50% off and 85% right in sign). Trends between faces are barely tested. No measured case had a halogen, a precursor or a large ligand, or was on Mo or a compound."], "this_network": {"fragments": 101, "steps": {"with a saddle": 137, "with no saddle on their lowest proposed path": 5, "with an estimated top": 3, "dropped, since a fragment of theirs falls apart by itself": 1}, "layers": 17}, "how_steps_are_given": "Each functional's list is the reaction energy and the barrier (electronic, in eV), and log10 of the rate constant per second at 200, 300 and 400 °C. All are for the bare face, and count from reactants that lie apart, so crowding changes them. A rate is the constant times each reactant's coverage, and a landing's is for one site at its dose's pressure. The bonds and the prefactor are rev-vdW-DF2's, and the prefactor goes with the electronic barrier at 300 °C. The lists of fastest steps rank only scissions, chosen transfers and desorption, and not additions or most other reverse steps, which may be faster.", "cycle": {"simulation": "rev-vdW-DF2's at 275 °C", "outcome": "self-limited growth", "its last cycle's balance for each Rh atom, to two figures, without traces but with side reactions, which an endless supply of gas can make huge": "RhCp(CO)2(g) + 2.9 Al(CH3)2Cl(g) → 0.99 RhAl(s) + 0.46 AlCp(g) + 1.2 Al(CH3)Cl2(g) + 0.09 AlCl3(g) + 0.62 CpH(g) + 0.22 C2H4(g) + 1.6 C2H2(g) + 2 CO(g) + 3.8 H2(g) + 0.18 CH4(g)", "doubt": "For its gases to leave at 275 °C, the model's crowding has to weaken their binding: AlCp's by at least 1.1 eV. On a real face they may stay, or react in another way.", "route": "One closed route along that cycle's net flows, for one unit of RhAl. Others run beside it, so its net reaction needn't be the balance. On balance this route takes up no H2.", "net": {"reaction": "RhCp(CO)2(g) + 2 Al(CH3)2Cl(g) → RhAl(s) + Al(CH3)Cl2(g) + CpH(g) + 3/2 C2H2(g) + 2 CO(g) + 5/2 H2(g)", "electronic energy, and free energy at 200, 300 and 400 °C with each gas at 1 bar, in eV": {"rev-vdW-DF2": [4.14, 0.68, 0.09, -0.5], "r²SCAN+rVV10": [4.52, 1.06, 0.47, -0.12], "optB88-vdW": [4.12, 0.66, 0.07, -0.52], "RPBE": [4.1, 0.64, 0.05, -0.54]}, "agreement": "The functionals agree on the sign at 300 °C, where they differ by up to 0.42 eV, or 247% of its mean size.", "by_other_methods": {"about": "Enthalpy at 298 K, partly from measurement. The gases and the solid's free atoms are in each method, in Gaussians, with rev-vdW-DF2's vibrations. The atoms condense by their elements' measured enthalpies of sublimation (CRC Handbook, 2000), and a compound forms from its elements in rev-vdW-DF2. It has no spin–orbit coupling, whose lowering of a heavy atom would put deposition further downhill. No rate or simulation uses it. Against the tabulated enthalpies of 12 reductions of gaseous halides and oxides by H₂, the mean absolute error was 0.46 eV (20% of the mean size) in ωB97M-V, 0.55 (23%) in ωB97M(2) and 0.35 (15%) in CCSD(T). So ωB97M-V missed our pass mark (0.5 eV and 15%). On the 26 reactions by which the slabs' methods were checked, the mean absolute error was 0.72 eV (21% of the mean size) in ωB97M-V, 0.85 (25%) in ωB97M(2) and 0.32 (9.4%) in CCSD(T). On the 3 that burn ligands, the mean absolute error was 1.68 eV (2.7% of the mean size) in ωB97M-V, 1.68 (2.7%) in ωB97M(2) and 0.32 (2.1%) in CCSD(T) (on the 1 that gave a value). No scored case had Rh or Ir.", "enthalpy_at_25_°C_eV": {"CCSD(T)": 2.94, "ωB97M-V": 2.81, "ωB97M(2)": 3.46}}}, "doses": [{"dose": "RhCp(CO)2", "sum": "RhCp(CO)2(g) + Al* → RhAl(s) + cyclo[CCCHCHCH]* + 2 CO(g) + H2(g)", "steps": [{"step": "RhCp(CO)2(g) → RhCp(CO)2*", "rev-vdW-DF2": [-2.64, 0.0, 3.7, 3.7, 3.7], "r²SCAN+rVV10": [-2.98, 0.0, 3.7, 3.7, 3.7], "optB88-vdW": [-2.59, 0.0, 3.7, 3.7, 3.7], "RPBE": [-1.05, 0.0, 3.7, 3.7, 3.7]}, {"step": "RhCp(CO)2* → RhCp(CO)* + CO*", "rev-vdW-DF2": [-0.67, 0.26, 10.2, 10.7, 11.0], "r²SCAN+rVV10": [-0.73, 0.23, 10.5, 10.9, 11.2], "optB88-vdW": [-0.7, 0.23, 10.4, 10.9, 11.2], "RPBE": [-0.8, 0.17, 11.1, 11.4, 11.7], "bonds_at_the_saddle": "Rh–C 3.04 Å", "log10_prefactor": 12.9}, {"step": "RhCp(CO)* → Rh(Cp)* + CO*", "rev-vdW-DF2": [-0.04, 0.5, 7.8, 8.7, 9.3], "r²SCAN+rVV10": [-0.06, 0.51, 7.6, 8.5, 9.2], "optB88-vdW": [-0.05, 0.51, 7.6, 8.6, 9.2], "RPBE": [-0.23, 0.5, 7.7, 8.6, 9.3], "bonds_at_the_saddle": "Rh–C 2.92 Å", "log10_prefactor": 13.1}, {"step": "Rh(Cp)* → Rh(cyclo[CCHCHCHCH])* + H*", "rev-vdW-DF2": [0.7, 1.34, -0.3, 1.9, 3.5], "r²SCAN+rVV10": [0.66, 1.36, -0.5, 1.8, 3.4], "optB88-vdW": [0.84, 1.47, -1.7, 0.8, 2.5], "RPBE": [1.01, 1.65, -3.5, -0.7, 1.2], "bonds_at_the_saddle": "C–H 1.64 Å", "log10_prefactor": 13.7}, {"step": "Rh(cyclo[CCHCHCHCH])* → Rh* + cyclo[CCHCHCHCH]*", "rev-vdW-DF2": [0.59, 0.68, 6.0, 7.2, 8.0], "r²SCAN+rVV10": [0.71, 0.74, 5.3, 6.6, 7.6], "optB88-vdW": [0.45, 0.59, 6.8, 7.9, 8.7], "RPBE": [0.68, 0.72, 5.5, 6.8, 7.7], "bonds_at_the_saddle": "Rh–C 2.71 Å", "log10_prefactor": 13.1}, {"step": "cyclo[CCHCHCHCH]* → cyclo[CCCHCHCH]* + H*", "rev-vdW-DF2": [-0.15, 0.58, 8.2, 9.1, 9.8], "r²SCAN+rVV10": [-0.29, 0.52, 8.9, 9.7, 10.3], "optB88-vdW": [-0.07, 0.65, 7.5, 8.5, 9.3], "RPBE": [-0.25, 0.49, 9.2, 10.0, 10.5], "bonds_at_the_saddle": "C–H 1.59 Å", "log10_prefactor": 14.2}, {"step": "CO* → CO(g)", "times": "2", "rev-vdW-DF2": [1.88, 1.88, -3.6, -0.3, 2.0], "r²SCAN+rVV10": [2.06, 2.06, -5.5, -1.9, 0.7], "optB88-vdW": [1.81, 1.81, -2.9, 0.3, 2.5], "RPBE": [1.52, 1.52, 0.2, 2.9, 4.7], "log10_prefactor": 16.3}, {"step": "2 H* → H2*", "rev-vdW-DF2": [0.47, 0.48, 7.8, 8.9, 9.7], "r²SCAN+rVV10": [0.49, 0.49, 7.6, 8.8, 9.6], "optB88-vdW": [0.45, 0.48, 8.0, 9.1, 9.9], "RPBE": [0.43, 0.45, 8.3, 9.3, 10.0], "bonds_at_the_saddle": "H–H 1.18 Å", "log10_prefactor": 13.2}, {"step": "H2* → H2(g)", "rev-vdW-DF2": [0.52, 0.52, 9.4, 10.3, 10.9], "r²SCAN+rVV10": [0.71, 0.71, 7.3, 8.5, 9.4], "optB88-vdW": [0.41, 0.41, 10.5, 11.2, 11.6], "RPBE": [0.3, 0.3, 11.7, 12.1, 12.5], "log10_prefactor": 14.8}, {"step": "Rh* → Rh(s)", "reaction_energy_eV": {"rev-vdW-DF2": -1.04, "r²SCAN+rVV10": -1.07, "optB88-vdW": -0.93, "RPBE": -0.76}}, {"step": "4/13 Rh(s) + Al* → 1/13 Rh4Al13(s)", "times": "13/4", "reaction_energy_eV": {"rev-vdW-DF2": -0.19, "r²SCAN+rVV10": -0.28, "optB88-vdW": -0.17, "RPBE": -0.42}}, {"step": "1/9 Rh4Al13(s) → 4/9 RhAl(s) + Al*", "times": "9/4", "reaction_energy_eV": {"rev-vdW-DF2": -0.41, "r²SCAN+rVV10": -0.37, "optB88-vdW": -0.43, "RPBE": -0.18}}]}, {"dose": "Al(CH3)2Cl", "sum": "2 Al(CH3)2Cl(g) → Al(CH3)Cl2(g) + Al* + 3/2 C2H2(g) + 3 H2(g)", "steps": [{"step": "Al(CH3)2Cl(g) → Al(CH3)2Cl*", "times": "2", "rev-vdW-DF2": [-1.62, 0.0, 4.7, 4.9, 4.8], "r²SCAN+rVV10": [-1.86, 0.0, 4.0, 4.8, 4.8], "optB88-vdW": [-1.57, 0.0, 4.5, 4.9, 4.8], "RPBE": [-0.56, 0.0, 4.9, 4.1, 3.6]}, {"step": "Al(CH3)2Cl* → Al(CH3)Cl* + CH3*", "times": "2", "rev-vdW-DF2": [-0.15, 0.0, 12.8, 12.8, 12.7], "r²SCAN+rVV10": [-0.18, 0.02, 12.6, 12.6, 12.6], "optB88-vdW": [-0.11, 0.01, 12.7, 12.7, 12.7], "RPBE": [-0.16, 0.02, 12.6, 12.6, 12.6], "bonds_at_the_saddle": "Al–C 2.68 Å", "log10_prefactor": 12.8}, {"step": "Al(CH3)Cl* → AlCl* + CH3*", "rev-vdW-DF2": [0.04, 0.42, 7.3, 8.1, 8.6], "r²SCAN+rVV10": [-0.09, 0.35, 8.0, 8.7, 9.1], "optB88-vdW": [0.15, 0.5, 6.5, 7.4, 8.0], "RPBE": [0.16, 0.5, 6.4, 7.4, 8.0], "bonds_at_the_saddle": "Al–C 2.56 Å", "log10_prefactor": 11.7}, {"step": "AlCl* → Al* + Cl*", "rev-vdW-DF2": [0.78, 0.94, 2.5, 4.2, 5.4], "r²SCAN+rVV10": [0.82, 1.05, 1.3, 3.3, 4.6], "optB88-vdW": [0.82, 0.96, 2.2, 4.0, 5.3], "RPBE": [1.17, 1.28, -1.1, 1.3, 2.9], "bonds_at_the_saddle": "Al–Cl 2.81 Å", "log10_prefactor": 12.5}, {"step": "Al(CH3)Cl* + Cl* → Al(CH3)Cl2*", "note": "Its lowest proposed path had no saddle. Any further barrier is the height of a pose on that path over the lowest one.", "rev-vdW-DF2": [0.07, 0.09, 12.2, 12.4, 12.6], "r²SCAN+rVV10": [0.06, 0.06, 12.3, 12.5, 12.7], "optB88-vdW": [0.06, 0.09, 12.4, 12.6, 12.7], "RPBE": [0.1, 0.14, 11.9, 12.2, 12.4], "log10_prefactor": 13.2}, {"step": "Al(CH3)Cl2* → Al(CH3)Cl2(g)", "rev-vdW-DF2": [1.82, 1.82, -1.9, 1.3, 3.5], "r²SCAN+rVV10": [2.07, 2.07, -4.5, -0.9, 1.7], "optB88-vdW": [1.8, 1.8, -1.6, 1.5, 3.7], "RPBE": [0.76, 0.76, 9.4, 10.7, 11.5], "log10_prefactor": 17.3}, {"step": "CH3* → CH2* + H*", "times": "3", "rev-vdW-DF2": [0.26, 0.64, 7.1, 8.1, 8.9], "r²SCAN+rVV10": [0.29, 0.7, 6.5, 7.6, 8.4], "optB88-vdW": [0.32, 0.71, 6.4, 7.5, 8.4], "RPBE": [0.34, 0.7, 6.5, 7.7, 8.5], "bonds_at_the_saddle": "C–H 1.73 Å", "log10_prefactor": 13.8}, {"step": "CH2* → CH* + H*", "times": "3", "rev-vdW-DF2": [-0.01, 0.64, 7.3, 8.3, 9.0], "r²SCAN+rVV10": [-0.1, 0.7, 6.7, 7.8, 8.6], "optB88-vdW": [-0.03, 0.65, 7.2, 8.2, 9.0], "RPBE": [0.1, 0.74, 6.2, 7.5, 8.3], "bonds_at_the_saddle": "C–H 1.68 Å", "log10_prefactor": 13.9}, {"step": "2 CH* → C2H2*", "times": "3/2", "rev-vdW-DF2": [-1.41, 0.62, 6.2, 7.4, 8.2], "r²SCAN+rVV10": [-1.43, 0.71, 5.2, 6.5, 7.5], "optB88-vdW": [-1.29, 0.72, 5.1, 6.4, 7.4], "RPBE": [-1.54, 0.56, 6.8, 7.9, 8.6], "bonds_at_the_saddle": "C–C 2.29 Å", "log10_prefactor": 12.8}, {"step": "C2H2* → C2H2(g)", "times": "3/2", "rev-vdW-DF2": [2.38, 2.38, -7.7, -3.4, -0.4], "r²SCAN+rVV10": [2.67, 2.67, -10.8, -6.0, -2.6], "optB88-vdW": [2.25, 2.25, -6.3, -2.3, 0.6], "RPBE": [1.7, 1.7, -0.5, 2.5, 4.7], "log10_prefactor": 17.5}, {"step": "2 H* → H2*", "times": "3", "values": "as above"}, {"step": "H2* → H2(g)", "times": "3", "values": "as above"}]}, {"dose": "H2", "sum": "cyclo[CCCHCHCH]* + 3/2 H2(g) → CpH(g)", "steps": [{"step": "H2(g) → H2*", "times": "3/2", "rev-vdW-DF2": [-0.52, 0.0, 5.8, 5.7, 5.7], "r²SCAN+rVV10": [-0.71, 0.0, 5.8, 5.7, 5.7], "optB88-vdW": [-0.41, 0.0, 5.8, 5.7, 5.7], "RPBE": [-0.3, 0.0, 5.8, 5.7, 5.7]}, {"step": "H2* → 2 H*", "times": "3/2", "rev-vdW-DF2": [-0.47, 0.01, 13.0, 13.1, 13.1], "r²SCAN+rVV10": [-0.49, 0.0, 13.0, 13.1, 13.1], "optB88-vdW": [-0.45, 0.03, 13.0, 13.1, 13.1], "RPBE": [-0.43, 0.02, 13.0, 13.1, 13.1], "bonds_at_the_saddle": "H–H 1.18 Å", "log10_prefactor": 13.2}, {"step": "cyclo[CCCHCHCH]* + H* → cyclo[CCHCHCHCH]*", "rev-vdW-DF2": [0.15, 0.74, 4.5, 6.0, 7.0], "r²SCAN+rVV10": [0.29, 0.8, 3.8, 5.4, 6.5], "optB88-vdW": [0.07, 0.72, 4.7, 6.1, 7.1], "RPBE": [0.25, 0.74, 4.5, 5.9, 6.9], "bonds_at_the_saddle": "C–H 1.59 Å", "log10_prefactor": 12.4}, {"step": "cyclo[CCHCHCHCH]* + H* → (Cp)*", "rev-vdW-DF2": [-0.45, 0.52, 7.6, 8.6, 9.3], "r²SCAN+rVV10": [-0.47, 0.51, 7.7, 8.7, 9.4], "optB88-vdW": [-0.44, 0.57, 7.1, 8.2, 9.0], "RPBE": [-0.54, 0.42, 8.7, 9.5, 10.1], "bonds_at_the_saddle": "C–H 1.75 Å", "log10_prefactor": 13.2}, {"step": "(Cp)* + H* → CpH*", "rev-vdW-DF2": [-0.06, 0.87, 3.2, 4.8, 5.9], "r²SCAN+rVV10": [-0.06, 0.89, 2.9, 4.6, 5.7], "optB88-vdW": [-0.05, 0.92, 2.6, 4.3, 5.5], "RPBE": [-0.08, 0.93, 2.5, 4.2, 5.4], "bonds_at_the_saddle": "C–H 1.58 Å", "log10_prefactor": 12.4}, {"step": "CpH* → CpH(g)", "rev-vdW-DF2": [1.68, 1.68, 0.9, 3.9, 6.0], "r²SCAN+rVV10": [1.94, 1.94, -1.8, 1.6, 4.0], "optB88-vdW": [1.51, 1.51, 2.7, 5.4, 7.2], "RPBE": [0.42, 0.42, 13.0, 13.1, 13.1], "log10_prefactor": 18.7}]}]}, "competing_reactions": {"fastest_steps_of_each_reactant_and_ligand": {"RhCp(CO)2*": [{"step": "RhCp(CO)2* → Rh(CO)2* + (Cp)*", "note": "Its lowest proposed path had no saddle. Any further barrier is the height of a pose on that path over the lowest one.", "rev-vdW-DF2": [-0.41, 0.0, 13.0, 13.1, 13.1], "r²SCAN+rVV10": [-0.38, 0.0, 13.0, 13.1, 13.1], "optB88-vdW": [-0.38, 0.0, 13.0, 13.1, 13.1], "RPBE": [-0.19, 0.22, 12.1, 12.5, 12.8], "log10_prefactor": 13.1}, {"step": "RhCp(CO)2* → RhCp(CO)* + CO*", "values": "as above"}, {"step": "RhCp(CO)2* → Rh(cyclo[CCHCHCHCH])(CO)2* + H*", "rev-vdW-DF2": [-0.09, 0.75, 6.2, 7.4, 8.2], "r²SCAN+rVV10": [-0.18, 0.72, 6.5, 7.6, 8.4], "optB88-vdW": [0.01, 0.88, 4.8, 6.2, 7.2], "RPBE": [0.45, 1.03, 3.3, 4.9, 6.1], "bonds_at_the_saddle": "C–H 1.57 Å", "log10_prefactor": 13.9}, {"step": "RhCp(CO)2* → RhCp(CO)2(g)", "rev-vdW-DF2": [2.64, 2.64, -9.0, -4.2, -0.9], "r²SCAN+rVV10": [2.98, 2.98, -12.6, -7.2, -3.5], "optB88-vdW": [2.59, 2.59, -8.5, -3.8, -0.5], "RPBE": [1.05, 1.05, 7.9, 9.8, 11.0], "log10_prefactor": 19.0}], "Al(CH3)2Cl*": [{"step": "Al(CH3)2Cl* → Al(CH3)Cl* + CH3*", "values": "as above"}, {"step": "Al(CH3)2Cl* → Al(CH3)2* + Cl*", "rev-vdW-DF2": [0.08, 0.09, 12.0, 12.2, 12.3], "r²SCAN+rVV10": [-0.01, 0.03, 12.7, 12.7, 12.8], "optB88-vdW": [0.14, 0.14, 11.7, 11.9, 12.1], "RPBE": [0.13, 0.14, 11.5, 11.7, 11.9], "bonds_at_the_saddle": "Al–Cl 2.86 Å", "log10_prefactor": 13.0}, {"step": "Al(CH3)2Cl* → Al(CH3)2Cl(g)", "rev-vdW-DF2": [1.62, 1.62, 1.6, 4.5, 6.4], "r²SCAN+rVV10": [1.86, 1.86, -0.9, 2.4, 4.7], "optB88-vdW": [1.57, 1.57, 2.2, 5.0, 6.8], "RPBE": [0.56, 0.56, 13.0, 13.1, 13.1], "log10_prefactor": 18.7}], "H2*": [{"step": "H2* → 2 H*", "values": "as above"}, {"step": "H2* → H2(g)", "values": "as above"}], "(Cp)*": [{"step": "(Cp)* → cyclo[CCHCHCHCH]* + H*", "rev-vdW-DF2": [0.45, 0.97, 4.0, 5.6, 6.7], "r²SCAN+rVV10": [0.47, 0.98, 3.9, 5.5, 6.7], "optB88-vdW": [0.44, 1.0, 3.7, 5.3, 6.5], "RPBE": [0.54, 0.96, 4.2, 5.7, 6.9], "bonds_at_the_saddle": "C–H 1.75 Å", "log10_prefactor": 14.2}, {"step": "(Cp)* → CHCHCHCHCH*", "rev-vdW-DF2": [0.97, 1.66, -4.2, -1.2, 0.8], "r²SCAN+rVV10": [0.92, 1.71, -4.8, -1.7, 0.5], "optB88-vdW": [0.94, 1.7, -4.7, -1.6, 0.5], "RPBE": [1.18, 1.75, -5.2, -2.1, 0.1], "bonds_at_the_saddle": "C–C 2.14 Å", "log10_prefactor": 13.3}], "CO*": [{"step": "CO* → CO(g)", "values": "as above"}, {"step": "CO* → C* + O*", "rev-vdW-DF2": [1.41, 2.69, -16.0, -11.1, -7.7], "r²SCAN+rVV10": [1.41, 2.88, -17.9, -12.7, -9.0], "optB88-vdW": [1.26, 2.67, -15.8, -10.9, -7.5], "RPBE": [1.98, 3.08, -20.1, -14.5, -10.6], "bonds_at_the_saddle": "C–O 1.78 Å", "log10_prefactor": 12.6}], "CH3*": [{"step": "CH3* → CH2* + H*", "values": "as above"}, {"step": "CH3* → CH3(g)", "rev-vdW-DF2": [1.93, 1.93, -3.2, 0.2, 2.5], "r²SCAN+rVV10": [1.9, 1.9, -2.9, 0.4, 2.7], "optB88-vdW": [1.83, 1.83, -2.2, 1.0, 3.3], "RPBE": [1.36, 1.36, 2.9, 5.2, 6.8], "log10_prefactor": 17.1}]}, "the_precursor_alone": {"about": "One dose and purge of the precursor on the clean face at 400 °C, in rev-vdW-DF2's simulation.", "gases_given_off_less_taken_up_per_nm2": {"CO(g)": 8.0, "H2(g)": 4.5, "RhCp(CO)2(g)": -4.0}, "left_on_each_nm2": {"cyclo[CCCHCHCH]*": 2.8, "CCHCHCC*": 1.1, "Rh*": 0.51}, "one_of_its_routes": "RhCp(CO)2(g) → Rh(s) + cyclo[CCCHCHCH]* + 2 CO(g) + H2(g)", "steps": [{"step": "RhCp(CO)2(g) → RhCp(CO)2*", "values": "as above"}, {"step": "RhCp(CO)2* → Rh(CO)2* + (Cp)*", "values": "as above"}, {"step": "(Cp)* → cyclo[CCHCHCHCH]* + H*", "values": "as above"}, {"step": "cyclo[CCHCHCHCH]* → cyclo[CCCHCHCH]* + H*", "values": "as above"}, {"step": "Rh(CO)2* → Rh(CO)* + CO*", "rev-vdW-DF2": [0.37, 0.65, 6.3, 7.5, 8.4], "r²SCAN+rVV10": [0.34, 0.61, 6.8, 8.0, 8.8], "optB88-vdW": [0.32, 0.63, 6.5, 7.7, 8.5], "RPBE": [0.16, 0.62, 6.7, 7.8, 8.6], "bonds_at_the_saddle": "Rh–C 2.63 Å", "log10_prefactor": 13.3}, {"step": "Rh(CO)* → Rh* + CO*", "rev-vdW-DF2": [0.17, 0.42, 8.1, 8.8, 9.4], "r²SCAN+rVV10": [0.16, 0.38, 8.6, 9.2, 9.7], "optB88-vdW": [0.18, 0.46, 7.7, 8.5, 9.1], "RPBE": [0.15, 0.56, 6.6, 7.6, 8.4], "bonds_at_the_saddle": "Rh–C 2.50 Å", "log10_prefactor": 12.6}, {"step": "CO* → CO(g)", "times": "2", "values": "as above"}, {"step": "2 H* → H2*", "values": "as above"}, {"step": "H2* → H2(g)", "values": "as above"}, {"step": "Rh* → Rh(s)", "values": "as above"}]}, "by_thermodynamics": {"about": "Each reactant's most favourable overall reaction by itself or with the film, whatever its rate, among the calculated solids and this network's gases, by rev-vdW-DF2's free energy at 300 °C.", "RhCp(CO)2": {"reaction": "4/3 RhAl(s) + RhCp(CO)2(g) → 2/3 Al2O3(s) + 7/3 Rh(s) + 23/4 C(s) + 5/4 CH4(g)", "electronic energy, and free energy at 200, 300 and 400 °C with each gas at 1 bar, in eV": {"rev-vdW-DF2": [-7.49, -6.91, -6.79, -6.66], "r²SCAN+rVV10": [-7.96, -7.38, -7.26, -7.13], "optB88-vdW": [-7.91, -7.33, -7.21, -7.09], "RPBE": [-4.88, -4.3, -4.18, -4.06]}, "agreement": "The functionals agree on the sign at 300 °C, where they differ by up to 3.08 eV, or 48% of its mean size."}, "Al(CH3)2Cl": {"reaction": "Al(CH3)2Cl(g) → 1/6 Al4C3(s) + 1/3 AlCl3(s) + 3/2 CH4(g)", "electronic energy, and free energy at 200, 300 and 400 °C with each gas at 1 bar, in eV": {"rev-vdW-DF2": [-1.28, -1.12, -1.09, -1.06], "r²SCAN+rVV10": [-1.42, -1.27, -1.24, -1.2], "optB88-vdW": [-1.3, -1.15, -1.12, -1.08], "RPBE": [-0.7, -0.54, -0.51, -0.48]}, "agreement": "The functionals agree on the sign at 300 °C, where they differ by up to 0.73 eV, or 74% of its mean size."}, "H2": "none"}, "decomposition_in_the_gas": {"method": "Single points in Gaussian bases in our DFT code, on PBE0-D3(BJ) structures, for the single steps that a search with the learned potential OrbMol-v2 found likeliest. Saddles have transition-state theory's rates, and bonds that break without one a ceiling, from rejoining at every collision. The rates are for 10 Pa of the vapour in 100 Pa of N2, and are forward ones alone, so less is lost where the products rejoin. Surfaces, chains and routes of several steps aren't counted, and can be far faster. Against 5 measured rates of silanes' and aluminium alkyls' eliminations at high pressure, the rates were off by a mean factor of 18.1 in ωB97M-V, 19.8 in PBE0-D3(BJ) and 86.0 in r²SCAN-D4. As free-energy barriers, in ωB97M-V, 8 differences between them of over 0.2 eV (0.68 on average) were 29% off, and 100% had the right sign. So ωB97M-V missed our pass mark (tenfold, with differences under 50% off and 85% right in sign). No transition metal's rate was checked, nor the slowing at low pressure. These rates aren't in the simulation.", "RhCp(CO)2": {"fastest_at_400_°C": "RhCp(CO)2 → RhCp(CO) + CO", "log10 of a ceiling on the calculated channels' forward rate per second at 200, 300 and 400 °C": {"ωB97M-V": [-5.1, -1.1, 1.8], "PBE0-D3(BJ)": [-8.3, -3.7, -0.5], "r²SCAN-D4": [-9.8, -5.0, -1.6], "ωB97M(2)": [-7.9, -3.4, -0.2], "CCSD(T)": [-7.0, -2.6, 0.5]}}, "Al(CH3)2Cl": {"fastest_at_400_°C": "Al(CH3)2Cl → Al(CH3)Cl + CH3", "doubts": ["Some of these results are doubtful; see the notes after them."], "log10 of a ceiling on the calculated channels' forward rate per second at 200, 300 and 400 °C": {"ωB97M-V": [-21.8, -14.8, -9.9], "PBE0-D3(BJ)": [-19.4, -12.7, -8.2], "r²SCAN-D4": [-18.0, -11.5, -7.2], "ωB97M(2)": [-21.3, -14.4, -9.6], "CCSD(T)": [-20.6, -13.8, -9.1]}, "notes_on_the_results": {"doubts": ["The splitting of Al2(CH3)4Cl2 isn't counted as decomposition. In ωB97M-V, 0.942% of the formula units in 10 Pa are single Al(CH3)2Cl at 100 °C, and 100% at 400 °C. The total lacks their reactions with each other, and the oligomers' own channels."]}}, "H2": {"fastest_at_400_°C": "H2 → 2 H", "log10 of a ceiling on the calculated channels' forward rate per second at 200, 300 and 400 °C": {"ωB97M-V": [-39.8, -31.6, -25.8], "PBE0-D3(BJ)": [-38.0, -30.1, -24.5], "r²SCAN-D4": [-39.4, -31.3, -25.6], "ωB97M(2)": [-39.8, -31.6, -25.8], "CCSD(T)": [-40.2, -31.9, -26.1]}}}}, "simulated_growth": {"about": "Simulated every 25 °C. Growth is the metal's atoms a nm² in the last cycle, and counts from 0.15. It's unlimited, as in chemical vapour deposition, if it's over 30 or if a dose of the precursor by itself still deposits over a quarter as much after 200 to 1,900 s of it, on the shared steps, which lack any traps or routes that this cycle's add. That deposit may then still be changing, by tenfold or more. What one reactant deposits otherwise is named at about that share, and etching is a net loss of the metal. Such rates assume an endless supply of gas. Self-limited growth needn't be saturated, since the cycle may clear the residues that stop a reactant by itself. A window is where growth is self-limited, the metal's share of the deposit is within 9 at.% of the film's, the precursor doesn't go on depositing with its residues, and no foreign solid is named. One is named only if it's favoured at the end of every dose (in unlimited growth, of the precursor's), among the elements and the incomplete set of compounds, nearly all binary, that were calculated. The face also has to hold over one atom a nm² of each of its foreign elements, even if only in whole ligands, so a solid may be favoured within a window too. Of several, the one that gains most for each of its atoms is named, though another may be more stable. Where the cycles swing, and no solid passes that test in all of them, one that passes it in over half of them is named. All four functionals put every checked deposition from a halide, a carbonyl or RuO4 too far uphill, by about half of its enthalpy's mean size, so a lack of growth, or etching, may be false even where they agree.", "doubt": "The precursor's carbon has no sink in the model's main runs, so any that stays shuts the face, and limits the growth by assumption. A lack of deposition by the precursor alone, or a window's upper end, is therefore no sign that it's stable. In the other limit, if its carbon can also become graphite with no barrier, which may be too easy, the precursor alone first goes on depositing at 475 °C in rev-vdW-DF2. Only bare C atoms and chains become graphite, so any other fragments can jam the face, and delay that by over 100 K. At 125 °C in rev-vdW-DF2; 100 and 250 to 275 °C in r²SCAN+rVV10; 300 to 350 °C in optB88-vdW the cycles don't settle, but swing, and their mean is given. Such swings need the model's uniform layer, and may not be real.", "rev-vdW-DF2": {"outcomes": {"50 °C": "no growth of RhAl, with solid Al2O3 favoured", "75 to 100 °C": "self-limited growth, with solid Al2O3 favoured", "125 to 650 °C": "self-limited growth"}, "°C": [100, 150, 200, 250, 300, 350, 400], "Rh in a cycle": [2.6, 1.6, 2.5, 3.8, 4.4, 4.4, 5.3], "Al in a cycle": [2.6, 1.6, 2.5, 3.9, 4.5, 4.6, 5.7], "Rh from the precursor alone, with no sink for its carbon": [0.0053, 0.014, 0, 0, 0, 0, 0], "Rh from the precursor alone, if its residues can form solids, and its carbon graphite, with no barrier": [0.0053, 0.014, 0, 0, 0, 0, 0], "where_the_layer_swings_from_cycle_to_cycle_so_that_the_last_ones'_mean_is_given": "125 and 225 °C", "C left in broken ligands by its first dose": [0.045, 2.4, 19, 20, 20, 20, 20], "at_50_°C_where_the_cycles_give_no_growth": {"left_on_each_nm2": {"Al(CH3)*": 5.1, "RhCp(CO)*": 2.6, "H*": 0.95, "AlCl*": 0.84}, "most_limiting_step": "The face is still slowly filling with C, of which the doses remove less than they bring."}}, "r²SCAN+rVV10": {"outcomes": {"50 to 75 °C": "no growth of RhAl, with solid Al2O3 favoured", "100 °C": "self-limited growth, off the film's composition, with solid Al2O3 favoured", "125 °C": "self-limited growth, with solid Al2O3 favoured", "150 to 175 °C": "self-limited growth", "200 °C": "self-limited growth, with solid C favoured", "225 to 475 °C": "self-limited growth", "500 °C": "self-limited growth, off the film's composition", "525 to 650 °C": "self-limited growth, off the film's composition; a dose converts or removes nearly all of the main solid within reach, so the amounts may depend on that assumed depth"}, "°C": [100, 150, 200, 250, 300, 350, 400], "Rh in a cycle": [0.64, 4.9, 1.8, 4.2, 4.7, 4.6, 4.5], "Al in a cycle": [0.28, 4.9, 1.8, 4.2, 4.7, 4.7, 4.7], "Rh from the precursor alone, with no sink for its carbon": [0, 0.029, 0, 0, 0, 0, 0], "Rh from the precursor alone, if its residues can form solids, and its carbon graphite, with no barrier": [0, 0.029, 0, 0, 0, 0, 0], "still_changing_in_the_last_cycle": "75 °C", "where_the_layer_swings_from_cycle_to_cycle_so_that_the_last_ones'_mean_is_given": "100, 150 and 250 to 300 °C", "C left in broken ligands by its first dose": [0.5, 2.1, 14, 20, 20, 20, 20], "at_75_°C_where_the_cycles_give_no_growth": {"left_on_each_nm2": {"H*": 5.3, "Al(CH3)*": 3.8, "RhCp(CO)*": 2.6, "AlCl*": 1.6}, "most_limiting_step": "The face is still slowly filling with C, of which the doses remove less than they bring."}}, "optB88-vdW": {"outcomes": {"50 °C": "self-limited growth, off the film's composition, with solid Al2O3 favoured", "75 to 100 °C": "self-limited growth, with solid Al2O3 favoured", "125 to 150 °C": "no growth of RhAl", "175 °C": "self-limited growth", "200 °C": "self-limited growth, off the film's composition, with solid C favoured", "225 to 250 °C": "self-limited growth, with solid C favoured", "275 to 350 °C": "self-limited growth", "375 to 450 °C": "self-limited growth, with solid C favoured", "475 to 650 °C": "self-limited growth"}, "°C": [100, 150, 200, 250, 300, 350, 400], "Rh in a cycle": [3.2, 0.051, 4.1, 4.7, 4.8, 5.3, 6.4], "Al in a cycle": [3.1, 0.051, 1.9, 4.8, 5.0, 5.6, 6.9], "Rh from the precursor alone, with no sink for its carbon": [0, 0.0097, 0.0089, 0, 0, 0, 0], "Rh from the precursor alone, if its residues can form solids, and its carbon graphite, with no barrier": [0, 0.0097, 0.0089, 0, 0, 0, 0], "where_the_layer_swings_from_cycle_to_cycle_so_that_the_last_ones'_mean_is_given": "250 to 350 °C", "C left in broken ligands by its first dose": [0.0078, 0.15, 2.9, 19, 20, 20, 20]}, "RPBE": {"outcomes": {"50 to 200 °C": "no growth of RhAl", "225 to 375 °C": "self-limited growth, with solid C favoured", "400 to 650 °C": "self-limited growth"}, "°C": [100, 150, 200, 250, 300, 350, 400], "Rh in a cycle": [0, 0, 0.025, 0.77, 4.0, 4.5, 4.3], "Al in a cycle": [0, 0, 0.025, 0.77, 4.0, 4.5, 4.3], "Rh from the precursor alone, with no sink for its carbon": [0, 0, 0, 0.0091, 0, 0, 0], "Rh from the precursor alone, if its residues can form solids, and its carbon graphite, with no barrier": [0, 0, 0, 0.0091, 0, 0, 0.0072], "C left in broken ligands by its first dose": [0.0066, 0.12, 0.48, 1.8, 11, 15, 15], "at_200_°C_where_the_cycles_give_no_growth": {"left_on_each_nm2": {"Al(CH3)*": 4.3, "Rh(Cp)*": 2.8, "Al(Cp)*": 0.37}}}, "rev-vdW-DF2, if every adsorbate crowds every other": {"50 °C": "no growth of RhAl, with solid Al2O3 favoured", "75 °C": "no growth of RhAl", "100 °C": "self-limited growth, with solid Al2O3 favoured", "125 °C": "no growth of RhAl", "150 to 275 °C": "self-limited growth, off the film's composition", "300 to 325 °C": "self-limited growth", "350 to 650 °C": "self-limited growth, off the film's composition"}, "rev-vdW-DF2, if a metal atom can join or leave the film with one halogen, as at a kink": {"50 °C": "no growth of RhAl, with solid Al2O3 favoured", "75 to 100 °C": "self-limited growth, with solid Al2O3 favoured", "125 to 650 °C": "self-limited growth"}}, "one_simulated_cycle": {"about": "Cycle 9 of rev-vdW-DF2's simulation at 275 °C, on each nm². Only the largest amounts are given.", "doses": [{"dose": "RhCp(CO)2", "gases_given_off_less_taken_up": {"CO(g)": 8.7, "RhCp(CO)2(g)": -4.3, "H2(g)": 3.8, "AlCp(g)": 0.38, "AlCl3(g)": 0.13, "AlCpCl2(g)": 0.03, "C2H2(g)": 0.011}, "left_after_its_purge": {"AlCl*": 6.5, "cyclo[CCCHCHCH]*": 3.8, "Al*": 0.77, "C2*": 0.16, "Al(Cp)*": 0.088}, "change_in_solids": {"RhAl(s)": 4.4, "Rh2Al5(s)": -0.03}}, {"dose": "Al(CH3)2Cl", "gases_given_off_less_taken_up": {"H2(g)": 19, "Al(CH3)2Cl(g)": -13, "C2H2(g)": 7.1, "Al(CH3)Cl2(g)": 5.4, "AlCp(g)": 1.3, "CH4(g)": 0.8, "AlCl3(g)": 0.25}, "left_after_its_purge": {"AlCl*": 7.0, "Al*": 5.4, "cyclo[CCCHCHCH]*": 3.1, "C2*": 0.65, "CHCHCC*": 0.26}, "change_in_solids": {"RhAl(s)": -0.15, "Rh2Al5(s)": 0.051}}, {"dose": "H2", "gases_given_off_less_taken_up": {"H2(g)": -6.2, "CpH(g)": 2.7, "C2H4(g)": 0.93, "AlCp(g)": 0.32, "cyclo[CH2CH2CH2CHCH](g)": 0.04, "AlCpCl2(g)": 0.023, "CH2CHCCH(g)": 0.023}, "left_after_its_purge": {"AlCl*": 6.9, "Al*": 5.1, "C2*": 0.17}, "change_in_solids": {}}]}, "simulated_window_up_to_400_°C": {"rev-vdW-DF2": "125 to 400 °C", "r²SCAN+rVV10": "150 to 175 and 225 to 400 °C", "optB88-vdW": "175 and 275 to 350 °C", "RPBE": "400 °C", "agreement": "All have one, but no temperature is in all of them.", "rev-vdW-DF2, if every adsorbate crowds every other": "300 to 325 °C", "rev-vdW-DF2, if a metal atom can join or leave the film with one halogen, as at a kink": "125 to 400 °C", "what the precursor's own deposition leaves of each window if its carbon can also become graphite with no barrier": {"rev-vdW-DF2": "125 to 400 °C", "r²SCAN+rVV10": "150 to 175 and 225 to 400 °C", "optB88-vdW": "175 and 275 to 350 °C", "RPBE": "400 °C"}, "caveat": "Within rev-vdW-DF2's window, a long dose of the precursor by itself favours solid C. It might go on decomposing on that solid, which the model can't show, so a real window may end far lower.", "solids_within_a_cycle": "At 275 °C rev-vdW-DF2 favours solid C after RhCp(CO)2, by 0.79 eV an atom; and C after Al(CH3)2Cl, by 1.20 eV an atom. The model keeps such atoms on top, for another dose to remove, so a real film may be less pure, or that solid.", "self-limited growth, without the window's other conditions": {"rev-vdW-DF2": "75 to 400 °C", "r²SCAN+rVV10": "100 to 400 °C", "optB88-vdW": "50 to 100 and 175 to 400 °C", "RPBE": "225 to 400 °C"}}}